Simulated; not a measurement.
{"formula": "Ag2CrTe4", "space_group": "Imma", "property": "surface energy and work function", "of": {"face": "(0 1 1)", "termination": "half a plane of Ag, with Ag at 0.78 Å and 2 Te at 1.80 Å beneath it as cut"}, "method": {"name": "r²SCAN+rVV10 on a slab", "program": "dft", "known_error": "In our r²SCAN tests on four faces of Fe and Ni, work functions were 0.25 to 1.0 eV too low, and Fe's mean surface energy matched measurement; other magnets' are untested."}, "notes": ["The slab was started in the crystal's magnetic order, and no other was tried at the face.", "The surface stress is rough: in our test on one face of a metal, it went from 0.8 to 1.9 N/m with the mesh and the thickness.", "The moments are sizes, for each element's outermost atoms, however deep those lie. Each is within a sphere whose radius is about 0.4 of its atom's shortest bond, so a change in that bond at the face changes the value by that alone.", "The cut leaves half of one plane on each side, and a face that ends in a whole plane can have very different values.", "The cut breaks 8.8 Ag–Te (2.72 to 2.87 Å) bonds per nm², for the two new faces together.", "The slab is bare and stoichiometric. A learned potential (PET-OMat) chose its cut and starting positions, from which r²SCAN+rVV10 relaxed it. A reconstruction may have been missed, and no other thickness was tried.", "The values leave out spin–orbit coupling.", "The remaining notes are on the crystal's structure and ground state.", "r²SCAN+rVV10 can give a metal moments that are too large, or that the real one lacks, and can choose the wrong order."], "caution": "Some of these results are doubtful; see the notes after them.", "values": {"surface_energy_J_per_m2": 0.35, "work_function_eV": 5.01, "tensile_surface_stress_averaged_over_directions_N_per_m": 0.4, "outer_atoms_move_out_from_slab_middle_A": {"Ag": -0.54}, "moment_within_spheres_of_topmost_atoms_μB": {"Cr": 3.03}, "their_moment_within_spheres_in_the_crystal_μB": {"Cr": 2.99}}, "structure": {"cell": {"a": 7.98, "b": 8.409, "c": 11.462}, "sites": [["Ag", "4a", 0, 0, 0], ["Ag", "4e", 0, 0.25, 0.6349], ["Cr", "4c", 0.25, 0.25, 0.25], ["Te", "8h", 0, 0.0321, 0.2496], ["Te", "8i", 0.2353, 0.25, 0.0151]], "relaxed_in": "r²SCAN+rVV10", "starting_structure": "a calculated one from the Alexandria database", "slab": {"atoms": 56, "thickness_A": 13.6, "surface_cell": {"a": 7.98, "b": 14.22, "gamma": 90.0}}}, "ground_state": {"method": "r²SCAN+rVV10", "program": "dft", "energy_above_hull_meV_per_atom": 80, "magnetic_order": "antiferromagnetic"}, "notes_on_the_results": {"notes": ["Relaxing forms new Ag–Te bonds of 2.85 Å in place of severed ones.", "It moves Ag atoms by up to 2.4 Å, so the values are of a face that has rearranged, and may no longer end as it was cut.", "The atoms of so soft a crystal can stay where the learned potential left them, with forces under the limit, so the outer atoms' moves are unsure."]}, "run_times": {"this_property": ["The learned potential PET-OMat, first guess at the structure, which DFT may not use (28 atoms): 8 s on 4 vCPUs (AMD EPYC).", "The learned potential PET-OMat, screening and relaxations of candidate slabs, 3 runs (at most 96 atoms): from 87 s (1 face) to 5.6 min (10 faces) on 16 vCPUs (Intel Xeon), summing to 10 min.", "r²SCAN+rVV10 relaxation in a fixed cell, 4 runs (56 atoms, spin-polarised, cell with vacuum): from 7.9 min (15 k-points, 7 steps) to 19 min (15 k-points, 8 steps) on 16 vCPUs (Intel Xeon), summing to 48 min.", "r²SCAN+rVV10 single point, 7 runs (spin-polarised): from 1.8 min (28 atoms, 280 k-points) to 19 min (56 atoms, 35 k-points, cell with vacuum) on 16 vCPUs (Intel Xeon), summing to 48 min.", "Together these used 28 vCPU-hours.", "These runs were for 4 cuts of its faces together."]}}